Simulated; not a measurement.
{"material": "perovskite SrTiO₃ with 6 Hf for Ti in 8 formula units, with its cations in a quasi-random order, stress-free", "wanted": "its permittivity, soft modes and gap, as a capacitor's dielectric", "series": ["perovskite SrTiO₃ with 6 M for Ti in 8 formula units, with its cations in a quasi-random order, stress-free: M changes", "perovskite SrTiO₃ with n times 1 Hf for Ti, with its cations in a quasi-random order, stress-free: the share changes", "perovskite ATiO₃ with 6 Hf for Ti in 8 formula units, with its cations in a quasi-random order, stress-free: A changes", "perovskite SrMO₃ with 6 Hf for M in 8 formula units, with its cations in a quasi-random order, stress-free: M changes"], "method": "Plane-wave PAW DFT in VASP 6.6.1 (a patched build, r10), at 0 K and without spin, in a neutral periodic cell, Sr₈Ti₂Hf₆O₂₄. It has a cutoff of 600 eV, mostly the GW potentials, a correction for Pulay stress, and 8 k-points, moved a quarter of a step off Γ. Its cations' order is the one in that cell whose pair correlations are nearest to a random alloy's. The learned potential PET-MAD searched for distortions from 34 shaken starts, and PBEsol relaxed its lowest 3 minima and went on from the lowest. As the cell repeats, its remaining Ti atoms form endless rows of sites under 4 Å apart. Each functional relaxed the atoms and the lattice itself, and went on downhill wherever a vibration at Γ was unstable, alone or with a strain, whose stiffness was taken from the learned potential. So only distortions with this cell's period were tried. Force constants are by central differences: along all 117 directions in PBEsol, and along the soft and polar ones (20 in r²SCAN+rVV10 and 24 in the LDA) in the others, with PBEsol's between the rest. Optical permittivities and Born charges are by perturbation theory, which VASP doesn't have for meta-GGAs. So each permittivity that is labelled r²SCAN+rVV10 has that functional's structure and forces, but PBEsol's optical part and Born charges on that structure. For fields of 1 MV/cm, the atoms are relaxed at fixed strain under the field's forces on their zero-field Born charges, with the symmetry that the field leaves. Gaps are on a finer mesh through Γ. A hybrid's is for the r²SCAN+rVV10 structure, as PBEsol's gap there plus the hybrid's change from it on a coarse mesh. The dielectric-dependent hybrid is PBE0 with its share of exact exchange set to 1 over PBEsol's mean optical permittivity there.", "definitions": "Permittivities are relative and at fixed strain, for one domain with classical ions at 0 K, and have no part from moving walls, hopping defects or carriers. a, b and c are the conventional axes of the ideal perovskite structure, as this cell deforms them. Where it shears them, values along a, b and c are along the three perpendicular directions that lie nearest to them. A mean is a third of the trace. A numerical range is for every force constant being 0.1 eV/Å² stiffer or softer, and a permittivity is given as over a value where a direction that carries a dipole is too flat to resolve. The permittivity between two fields is the change in electric displacement over the change in field, each applied to the relaxed cell. An axis's soft mode is the lowest transverse vibration that gives at least a tenth of the ions' permittivity along it, or else the one that gives most. Where several give about a tenth, a slight change in the forces can change which that is. A negative frequency is an imaginary one. A polar distortion is one that allows a polarisation which the ions on their ideal sites wouldn't, and may be only a dopant's off-centring. Shifts are from the nearest ideal sites, less the anions' mean shift. Their polarisation has no part from the electrons, and includes that of the atoms that move around a dopant or vacancy, which isn't ferroelectricity. Space groups hold within 0.012 Å, and coordinations are Hoppe's effective ones. A cell's framework is the bonds of the cations on Ti's sites, up to 1.3 times each one's mean length. The cell counts as its phase while it keeps most of the ideal framework's bonds, gains few others, and keeps roughly its shape, so it may be tilted, distorted, or rebuilt around a dopant.", "known_errors": ["Against measurements, where the first method is judged by marks that were set beforehand. In these checks alone, a cell with any polar distortion counts as having a 1/ε of 0, since none of the measured crystals is ferroelectric.", "1/ε of zirconates, hafnates, scandates and like perovskites at room temperature, in r²SCAN+rVV10, PBEsol and the LDA: 22 values are off by a mean 10%, 13% and 11%, or with signs −2.5%, −8% and −2.3% (mark 20%). That passes.", "1/ε between undoped oxides or their axes, in r²SCAN+rVV10, PBEsol and the LDA: 20 changes are off by 23%, 24% and 26% of their mean size (mark 50%); the sign is right in 20, 20 and 20 of 20 (mark 80%). That passes. Scored again afterwards, with each polar cell's own permittivity: 20 changes are off by 24%, 26% and 26% of their mean size; the sign is right in 20, 19 and 20 of 20.", "1/ε with doping or alloying, in rutile, perovskites and MgO, where Al in rutile has only a sign, in r²SCAN+rVV10, PBEsol and the LDA: 7 changes are off by 132%, 122% and 136% of their mean size (mark 50%); the sign is right in 8, 5 and 7 of 10 (mark 80%). That misses. Scored again afterwards, with each polar cell's own permittivity: 7 changes are off by 62%, 72% and 63% of their mean size; the sign is right in 8, 6 and 7 of 10.", "The permittivity in a field has no check against measurements for such oxides.", "Undoped oxides' soft modes at room temperature, in r²SCAN+rVV10, PBEsol and the LDA: 11 values are off by a mean 17%, 27% and 15%, or with signs −14%, −27% and −9% (mark 15%). That misses.", "Undoped oxides' lattice constants at room temperature, in r²SCAN+rVV10, PBEsol and the LDA: 12 values are off by a mean 0.2%, 0.3% and 1.2%, or with signs −0.2%, −0.3% and −1.2% (mark 0.5%). That passes.", "Undoped oxides' optical permittivity, which for the first method is PBEsol's on its structure, in r²SCAN+rVV10, PBEsol and the LDA: 7 values are off by a mean 15%, 16% and 15%, or with signs 15%, 16% and 15% (mark 10%). That misses.", "Undoped oxides' gaps, mostly optical ones, in HSE06, the dielectric-dependent hybrid, r²SCAN+rVV10, PBEsol and the LDA: 18 values are off by a mean 8%, 6%, 29%, 42% and 40%, or with signs −2.6%, 3.0%, −29%, −42% and −40% (mark 10%); 11 changes are off by 38%, 20%, 38%, 48% and 43% of their mean size (mark 50%); the sign is right in 10, 11, 10, 9 and 10 of 11 (mark 80%). That passes.", "Undoped SrTiO₃ is slightly ferroelectric here in r²SCAN+rVV10 and PBEsol, but not in the LDA, so a change that undoes this can raise its permittivity. The real crystal isn't polar even when cold, because of its ions' quantum motion, which is left out here.", "A ferroelectric cell's permittivity is that of one frozen domain. So a dopant or strain that makes it more polar can lower it here, and yet raise it at room temperature, by bringing the Curie point nearer. No such permittivity has a check against measurements.", "A finer k-mesh moved a soft mode's force constant by up to 0.1 eV/Å² in rutile, anatase and SrTiO₃, which is about 3% of a permittivity of 100, and 30% of one of 1,000. Equivalent axes can differ by as much. Four cases were repeated whole on finer meshes, which moved their gaps by under 1%.", "In the first 63 repeats in Quantum ESPRESSO, with other potentials, PBEsol's 1/ε differed by a median 3%. Soft crystals differed more: KTaO₃'s permittivity was about 330 here and 2,500 there, and BaO's 109 and 75.", "A doped cell is one arrangement, and not an average over them. So the arrangement, and the cell's shape, can decide the sign of a change, and of a trend with the share.", "The learned potential slightly favours polar forms. Of the first 135 cells that were searched again from another seed, two ended lower, by 1 and 4 meV per formula unit. "], "doubts": ["Some of these results are doubtful; see the notes after them."], "static_permittivity_along_a_b_c": {"r²SCAN+rVV10": [40.0, 42.4, 29.8], "PBEsol": [44.0, 48.6, 32.0], "LDA": [39.3, 44.0, 31.3]}, "mean_static_permittivity": {"r²SCAN+rVV10": 37.4, "PBEsol": 41.5, "LDA": 38.2}, "principal_static_permittivities": {"r²SCAN+rVV10": [29.8, 35.5, 46.9], "PBEsol": [32.0, 39.9, 52.7], "LDA": [31.3, 35.8, 47.5]}, "optical_permittivity_along_a_b_c": {"PBEsol on the r²SCAN+rVV10 structure": [4.8, 4.79, 4.66], "PBEsol": [4.8, 4.78, 4.65], "LDA": [4.83, 4.81, 4.7]}, "along b (the most polarisable axis in PBEsol)": {"static_permittivity's_numerical_range": {"r²SCAN+rVV10": [41.1, 43.9], "PBEsol": [46.8, 50.7], "LDA": [42.5, 45.7]}, "permittivity_between_fields_of_±1_MV_per_cm": {"r²SCAN+rVV10": 42.2, "PBEsol": 47.9, "LDA": 43.5}, "polarisation_gained_in_each_field_uC_per_cm2": {"r²SCAN+rVV10": [3.65, 3.65], "PBEsol": [4.16, 4.16], "LDA": [3.76, 3.76]}, "energy_stored_in_each_field_J_per_cm3": {"r²SCAN+rVV10": [1.82, 1.82], "PBEsol": [2.06, 2.06], "LDA": [1.87, 1.87]}}, "soft_mode_along_a_b_c_per_cm": {"r²SCAN+rVV10": [191, 179, 133], "PBEsol": [182, 100, 126], "LDA": [191, 107, 165]}, "its_share_of_the_ions'_permittivity": {"r²SCAN+rVV10": [0.11, 0.11, 0.16], "PBEsol": [0.31, 0.13, 0.17], "LDA": [0.29, 0.11, 0.24]}, "the_cell's_lowest_and_highest_optical_vibration_per_cm": {"PBEsol": [64, 822]}, "gap_eV": {"r²SCAN+rVV10": 3.44, "PBEsol": 3.07, "LDA": 3.01, "HSE06": 4.61, "dielectric-dependent hybrid": 4.99}, "dielectric-dependent_hybrid's_share_of_exact_exchange": 0.211, "space_group": {"r²SCAN+rVV10": "P2_1, with a polar distortion", "PBEsol": "P2_1, with a polar distortion", "LDA": "P2_1, with a polar distortion"}, "a_b_c_A": {"r²SCAN+rVV10": [4.035, 4.032, 4.039], "PBEsol": [4.029, 4.026, 4.039], "LDA": [3.995, 3.991, 3.998]}, "angles_deg": {"r²SCAN+rVV10": [90.0, 90.0, 90.0], "PBEsol": [90.0, 90.0, 90.1], "LDA": [90.0, 90.0, 90.1]}, "volume_per_formula_unit_A3": {"r²SCAN+rVV10": 65.71, "PBEsol": 65.51, "LDA": 63.76}, "mean_polar_shift_of_Ti_along_a_b_c_A": {"r²SCAN+rVV10": [0.0, 0.0, 0.127], "PBEsol": [0.0, 0.0, 0.134], "LDA": [0.0, 0.0, 0.119]}, "polarisation_of_the_ions'_shifts_by_formal_charges_uC_per_cm2": {"r²SCAN+rVV10": 5.8, "PBEsol": 6.1, "LDA": 5.4}, "mean_angle_at_the_anions_that_join_octahedra_deg": {"r²SCAN+rVV10": 160.8, "PBEsol": 159.3, "LDA": 158.6}, "what_explains_them_in_r²SCAN+rVV10": {"by_element": {"Sr": {"mean_bond_A": 2.711, "shortest_bond_A": 2.485, "coordination": 9.1, "largest_shift_A": 0.16, "mean_PBEsol_born_charge_along_a_b_c_e": [2.55, 2.54, 2.48]}, "Hf": {"mean_bond_A": 2.069, "shortest_bond_A": 2.053, "coordination": 6.0, "largest_shift_A": 0.02, "mean_PBEsol_born_charge_along_a_b_c_e": [5.95, 5.94, 5.74]}, "Ti": {"mean_bond_A": 1.954, "shortest_bond_A": 1.845, "coordination": 5.5, "largest_shift_A": 0.13, "mean_PBEsol_born_charge_along_a_b_c_e": [6.08, 6.04, 5.7]}, "O": {"largest_shift_A": 0.52, "mean_PBEsol_born_charge_along_a_b_c_e": [-2.84, -2.84, -2.74]}}, "framework's_bonds": {"ideal": 48, "lost": 0, "new": 0}, "valence_edge": {"over_the_mean_potential_at_the_oxygen_cores_eV": 121.69, "elements'_shares": {"O": 0.96}}, "conduction_edge": {"over_the_mean_potential_at_the_oxygen_cores_eV": 125.13, "elements'_shares": {"Ti": 0.76, "Hf": 0.13, "O": 0.09}}}, "changes": {"from": "perovskite SrTiO₃, stress-free", "1000 over the mean static permittivity": {"r²SCAN+rVV10": 25.2, "PBEsol": 21.0, "LDA": 24.7, "methods_agree_on_the_sign": "yes"}, "the permittivity between fields of ±1 MV/cm along the most polarisable axis": {"r²SCAN+rVV10": -196.8, "PBEsol": -219.1, "LDA": -151.5, "methods_agree_on_the_sign": "yes"}, "the gap, in eV": {"r²SCAN+rVV10": 1.06, "PBEsol": 0.95, "LDA": 1.03, "HSE06": 1.12, "dielectric-dependent hybrid": 1.57, "methods_agree_on_the_sign": "yes"}}, "r²SCAN+rVV10_structure": {"cell_A": [[8.07, 0.002, 0.0], [0.002, 8.065, 0.0], [0.0, 0.0, 8.077]], "fractional_positions": {"Sr": "0.9872 0.0029 0.0027; 0.9924 0.9832 0.5011; 0.9856 0.5123 0.0023; 0.0058 0.5001 0.5017; 0.4942 0.9999 0.0017; 0.5144 0.9877 0.5023; 0.5076 0.5168 0.0011; 0.5128 0.4971 0.5027", "Hf": "0.2502 0.2501 0.2511; 0.2498 0.2499 0.7511; 0.2504 0.7499 0.2496; 0.2496 0.7501 0.7496; 0.7499 0.2496 0.2499; 0.7501 0.2504 0.7499", "Ti": "0.7489 0.7481 0.2639; 0.7511 0.7519 0.7639", "O": "0.3014 0.2881 0.0007; 0.9993 0.2710 0.2023; 0.2322 0.9993 0.2013; 0.1986 0.2119 0.5007; 0.9990 0.2717 0.7986; 0.2316 0.9991 0.7992; 0.2374 0.7000 0.9991; 0.9922 0.7310 0.2636; 0.2684 0.5009 0.2992; 0.2626 0.8000 0.4991; 0.9920 0.7316 0.7287; 0.2678 0.5007 0.7013; 0.7057 0.2287 0.9994; 0.5010 0.2283 0.2986; 0.7702 0.9917 0.2648; 0.7943 0.2713 0.4994; 0.5007 0.2290 0.7023; 0.7695 0.9922 0.7286; 0.7675 0.7654 0.9914; 0.5080 0.7684 0.2287; 0.7305 0.5078 0.2286; 0.7325 0.7346 0.4914; 0.5078 0.7690 0.7636; 0.7298 0.5083 0.7648"}}, "notes_on_the_results": {"doubts": ["In r²SCAN+rVV10, PBEsol and the LDA the cell is polar, so its permittivity may be a frozen ferroelectric's, and far from that at room temperature."]}, "run_times": ["a search with the learned potential PET-MAD, 3 runs (20 to 40 atoms): 61 to 246 s each on 16 vCPUs (AMD EPYC).", "PBEsol relaxation in VASP, 4 runs (40 atoms): 214 to 759 s each on 32 vCPUs (AMD EPYC, Intel Xeon).", "PBEsol forces on displaced atoms in VASP, 7 runs (40 atoms): 1,331 to 3,044 s each on 32 vCPUs (AMD EPYC, Intel Xeon).", "r²SCAN+rVV10 relaxation in VASP (40 atoms): 1,219 s on 32 vCPUs (AMD EPYC).", "PBEsol permittivity and Born charges by perturbation theory in VASP, 2 runs (40 atoms): 1,278 to 1,735 s each on 32 vCPUs (AMD EPYC, Intel Xeon).", "r²SCAN+rVV10 forces on displaced atoms in VASP, 6 runs (40 atoms): 885 to 1,140 s each on 32 vCPUs (AMD EPYC, Intel Xeon).", "r²SCAN+rVV10 relaxation under constant forces in VASP (40 atoms): 1,096 s on 32 vCPUs (AMD EPYC).", "r²SCAN+rVV10 levels on a fine mesh in VASP (40 atoms): 974 s on 32 vCPUs (AMD EPYC).", "PBEsol relaxation under constant forces in VASP (40 atoms): 314 s on 32 vCPUs (AMD EPYC).", "PBEsol levels on a fine mesh in VASP, 2 runs (40 atoms): 646 to 919 s each on 32 vCPUs (AMD EPYC).", "LDA relaxation in VASP (40 atoms): 355 s on 32 vCPUs (AMD EPYC).", "LDA forces on displaced atoms in VASP, 4 runs (40 atoms): 434 to 1,172 s each on 32 vCPUs (AMD EPYC, Intel Xeon).", "LDA permittivity and Born charges by perturbation theory in VASP (40 atoms): 1,197 s on 32 vCPUs (AMD EPYC).", "LDA relaxation under constant forces in VASP (40 atoms): 192 s on 32 vCPUs (Intel Xeon).", "LDA levels on a fine mesh in VASP (40 atoms): 881 s on 32 vCPUs (AMD EPYC).", "HSE06 single point in VASP, 3 runs (20 to 40 atoms): 371 to 1,072 s each on 32 vCPUs (AMD EPYC, Intel Xeon).", "dielectric-dependent hybrid single point in VASP (40 atoms): 1,396 s on 32 vCPUs (AMD EPYC).", "PBEsol relaxation in VASP, 4 runs (20 atoms): 121 to 316 s each on 16 vCPUs (AMD EPYC, Intel Xeon).", "PBEsol forces on displaced atoms in VASP, 4 runs (20 atoms): 451 to 1,289 s each on 16 vCPUs (AMD EPYC, Intel Xeon).", "r²SCAN+rVV10 relaxation in VASP, 3 runs (20 atoms): 293 to 1,237 s each on 16 vCPUs (AMD EPYC).", "PBEsol permittivity and Born charges by perturbation theory in VASP, 2 runs (20 atoms): 544 to 1,308 s each on 16 vCPUs (AMD EPYC).", "r²SCAN+rVV10 forces on displaced atoms in VASP, 5 runs (20 atoms): 593 to 840 s each on 16 vCPUs (AMD EPYC).", "LDA relaxation in VASP, 2 runs (20 atoms): 301 to 856 s each on 16 vCPUs (AMD EPYC).", "LDA forces on displaced atoms in VASP, 5 runs (20 atoms): 120 to 584 s each on 16 vCPUs (AMD EPYC).", "PBEsol levels on a fine mesh in VASP, 2 runs (20 atoms): 176 to 229 s each on 16 vCPUs (AMD EPYC)."]}